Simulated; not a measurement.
{"formula": "Ni3Cu", "space_group": "Cmmm", "property": "orbital make-up of the electronic states", "method": {"name": "r²SCAN, with Löwdin's projections of the states", "program": "our DFT code", "known_error": "In our tests on 61 crystals, our DFT code and VASP agreed within 0.05 eV on a centre and 1 point on a share nine times in ten, but another choice of orbitals often changes a share by 10 to 60% of itself, and typically moves a centre by 0.1 eV, or by 0.3 for an early metal's d and 0.7 for a metal's p."}, "notes": ["Our DFT code projects the states on free atoms' orbitals, made orthogonal by Löwdin's method, and our own script averages over energy, so counts and shares are approximate.", "A shell's centre is the mean energy of the middle 80% of its filled states, over all its element's atoms, and its marks are the means around their 10% and 90% points. Its count includes its share of the bonds, so a formally empty shell has one too.", "Energies are from the Fermi level, and states are counted down to −12 eV. A shell may have gaps between its marks, so its centre is a mean and needn't be a level. Weight in a distant band can pull a mark far out, and the centre too.", "Densities of states are of both spins, and are converged to about 5%, except beside narrow peaks and in dips. Those at the Fermi level are averaged over about 0.1 eV, so beside a steep edge they take in its tail.", "The rest of the states lies in shells that aren't named, such as most elements' outer s, or in no orbital, as between the atoms. Most metals' empty p shells aren't projected on, so their neighbours' counts and shares take in part of that weight.", "The remaining notes are on the crystal's structure and ground state.", "r²SCAN can give a metal moments that are too large, or that the real one lacks, and can choose the wrong order."], "caution": "The crystal's structure or ground state is in some doubt; see the notes after the results.", "values": {"filled_shells": {"Ni 3d": {"electrons_per_atom": 8.8, "centre_eV": -2.1, "lower_mark_eV": -4.1, "upper_mark_eV": -0.6}, "Cu 3d": {"electrons_per_atom": 9.8, "centre_eV": -3.05, "lower_mark_eV": -4.6, "upper_mark_eV": -1.5}}, "states_at_the_fermi_level_per_eV_per_atom": 0.97, "mean_states_per_eV_per_atom_in_ranges_from_the_fermi_level": {"−1.5 to 0 eV": 1.98, "−0.3 to 0 eV": 0.92, "0 to 0.3 eV": 1.0, "0 to 1.5 eV": 0.56}, "shares_at_the_fermi_level_percent": {"Ni 3d": 85, "Cu 3d": 4, "the rest": 12}, "states_at_the_fermi_level_per_eV_per_atom_of_its_element": {"Ni 3d": 1.09, "Cu 3d": 0.15}}, "structure": {"cell": {"a": 2.531, "b": 4.129, "c": 8.272}, "sites": [["Ni", "2a", 0, 0, 0], ["Ni", "4l", 0, 0.5, 0.2464], ["Cu", "2d", 0, 0, 0.5]], "relaxed_in": "r²SCAN", "starting_structure": "a calculated one from the Materials Project"}, "ground_state": {"method": "r²SCAN", "program": "our DFT code", "energy_above_hull_meV_per_atom": 97, "magnetic_order": "ferromagnetic", "kind_of_order_is_decided_in_this_method": false}, "notes_on_the_results": {"notes": ["Within 1.5 eV of the Fermi level the density of states, per eV and atom and averaged over about 0.1 eV, is highest (2.78) at −1.30 eV. Within 1.5 eV of the Fermi level it is lowest (0.30) at the upper end of that range.", "The remaining notes are on the crystal's structure and ground state.", "Another structure of this formula, one from Alexandria in space group R-3m, lies 71 meV per atom below the crystal.", "The magnetic order is undecided, since the lowest states are too close to rank with confidence."]}, "run_times": {"this_property": ["Our DFT code, r²SCAN single point with density of states (4 atoms, 1,280 k-points, 7,200-point k-mesh for the density of states, spin-polarised): 44 s on 16 vCPUs (Intel Xeon)."]}}